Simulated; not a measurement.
{"material": "amorphous Fe₆₇P₁₈Si₁₀B₅", "nominal_atomic_percent": {"B": 5.0, "Fe": 67.0, "P": 18.0, "Si": 10.0}, "how_its_cells_were_made": "The learned potential PET-OMat-S 1.0 cooled 4 melts of about 100 atoms (starting temperature 2300 to 2500 K) at 63 to 69 K/ps, with its pressure corrected to DFT's, to 45% of their starting temperature, and then to 300 K in a few ps. VASP, in r²SCAN at one k-point, with collinear spin from a ferromagnetic start, then relaxed each glass's atoms and volume at 0 K. So fast a quench leaves more disorder than a real glass has, and the composition may really crystallise or unmix.", "cell": "Number 3 of 4. One cell's values scatter about the glass's.", "atoms_in_the_cell": {"B": 5, "Fe": 65, "P": 17, "Si": 10}, "structure": {"method": "A learned potential's quench, relaxed in r²SCAN by VASP.", "cubic_cell_side_angstrom": 10.375, "positions_angstrom": {"B": [[1.13, 1.24, 1.56], [9.11, 7.09, 1.98], [2.88, 0.91, 4.08], [3.02, 4.12, 3.65], [6.55, 10.34, 5.64]], "Fe": [[1.64, 1.4, 8.42], [9.03, 8.09, 0.23], [7.25, 0.47, 3.54], [3.74, 2.67, 4.9], [7.97, 4.23, 0.64], [2.53, 4.92, 0.21], [5.44, 6.69, 3.16], [6.21, 2.32, 1.0], [3.93, 3.27, 1.92], [0.32, 9.32, 9.13], [9.32, 4.32, 8.91], [7.84, 2.01, 9.46], [1.41, 5.15, 2.67], [6.21, 2.11, 5.56], [4.75, 9.35, 6.42], [5.16, 5.06, 0.5], [2.91, 9.66, 8.14], [6.0, 6.47, 5.72], [9.03, 1.83, 5.25], [6.73, 8.45, 9.93], [5.98, 0.44, 9.26], [2.32, 2.4, 0.37], [9.26, 5.23, 2.79], [4.53, 2.93, 9.59], [9.0, 7.22, 5.59], [10.15, 1.42, 10.24], [0.81, 7.73, 1.63], [9.84, 1.24, 2.84], [2.89, 3.39, 7.09], [0.55, 0.04, 6.77], [7.15, 8.45, 2.03], [2.55, 7.46, 3.47], [1.51, 4.16, 5.15], [6.56, 8.64, 4.54], [8.0, 0.13, 1.08], [6.62, 4.25, 9.04], [7.52, 0.75, 7.22], [5.76, 6.46, 8.43], [1.23, 1.68, 5.13], [7.0, 8.7, 7.32], [3.63, 7.09, 7.05], [4.8, 0.33, 4.5], [2.34, 9.26, 5.31], [3.52, 5.58, 5.09], [4.27, 9.28, 0.1], [4.67, 9.01, 2.78], [3.53, 7.03, 9.56], [1.91, 2.47, 2.98], [1.92, 10.26, 0.26], [9.17, 4.5, 5.12], [9.91, 5.73, 0.48], [1.28, 6.6, 5.59], [1.63, 10.07, 2.97], [7.78, 5.69, 7.16], [0.38, 3.17, 7.05], [8.54, 9.7, 5.47], [8.07, 3.21, 7.14], [5.21, 4.23, 6.79], [3.78, 0.85, 2.06], [1.79, 5.51, 7.97], [0.21, 3.43, 1.25], [7.7, 3.07, 3.41], [9.19, 8.91, 3.13], [9.8, 6.88, 8.25], [5.26, 4.3, 3.93]], "P": [[0.14, 6.99, 3.69], [9.57, 1.59, 7.98], [9.29, 8.85, 7.38], [1.09, 3.57, 9.28], [8.51, 2.24, 1.34], [2.81, 8.68, 1.55], [4.95, 8.57, 8.5], [10.27, 3.32, 3.66], [4.01, 5.0, 8.64], [10.2, 5.31, 6.81], [7.02, 4.32, 5.34], [3.63, 0.86, 9.64], [6.03, 2.32, 7.91], [5.49, 2.13, 3.26], [5.83, 10.28, 1.22], [4.3, 7.84, 4.82], [0.12, 10.16, 4.58]], "Si": [[7.83, 6.28, 9.61], [3.13, 0.94, 6.43], [8.34, 9.98, 9.22], [5.25, 7.36, 0.96], [3.65, 5.61, 2.3], [10.25, 9.86, 1.2], [1.45, 8.05, 7.41], [6.81, 5.02, 2.33], [1.14, 7.14, 9.79], [7.74, 6.8, 3.67]]}}, "density": {"method": "The volume that VASP's r²SCAN gave after the learned potential's quench.", "known_error": "Against 31 measured amorphous metals it was 3% high on average, and its root-mean-square error in a change was 9%.", "g_per_cm3": 6.68}}